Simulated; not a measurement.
{"material": "amorphous Ga₅₂In₃₅W₁₃ oxide", "family": "amorphous oxide semiconductors", "design": {"base": "Ga", "second": "In", "second_percent": 35, "third": "W", "third_percent": 13, "fourth": null, "fourth_percent": 0}, "nominal_atomic_percent": {"Ga": 19.29, "In": 12.99, "O": 62.89, "W": 4.82}, "method": "One cell of this glass, which learned potentials quenched from the melt and DFT then relaxed. One cell's values scatter about the glass's. Springs kept the hot anions from pairing. So fast a quench leaves more disorder than a real glass has, and the composition may really crystallise or unmix. VASP then calculated the cells in r²SCAN+rVV10 at one k-point, without spin. A cell counts as relaxed if no force is over 0.15 eV/Å. A learned potential proposes how the ions follow a strain or a field, and directions in which it slides are pinned. That can leave one cell's modulus a fifth too high. The moduli are Voigt's averages, an upper bound. Neighbours are counted within 1.32 times the cation's usual distance to its three nearest anions, and their means are over the cations. The mean bond length averages each kind of bond's median. The formation energy is from the elements' crystals and molecules, whose runs had their own cutoff and k-meshes, with no correction. The electrons' responses are plain r²SCAN's. The spectrum is of independent electrons on a finer mesh, with the empty bands raised by HSE06's shift. Tauc's line is fitted where α is 30,000 to 200,000 per cm, and no gap is given where it ends well below the cells' lowest transitions. The index is at 633 nm, from ε∞ in a finite field, with that spectrum's dispersion.", "check_against_measurements": {"summary": "Against measurements on dense films and bulk glasses of oxides and oxynitrides, this method's mean error, and its root-mean-square error in a change, were: density 1% low and 5% (45 cases); Young's modulus 18% low and 21% (29 cases); index 1% high and 3% (34 cases); dielectric constant κ 3% low and 37% (76 cases); Tauc gap 13% low and 23% (31 cases, and 1 with no value). Over amorphous materials of all sorts, they were 1% high and 2% for 50 bond lengths, and 1% high and 13% for 53 coordination numbers. No formation energy or thermal conductivity was compared.", "properties": {"density": {"bar": "met", "least_change_taken_as_resolved": "12%"}, "Young's modulus": {"bar": "missed, with an error in a change of 21% (23% among films), against a bar of 11% and 64% for predicting no change", "least_change_taken_as_resolved": "26%"}, "refractive index": {"bar": "missed, with an error in a change of 4.1% among films, against a bar of 3.5% and 19% for predicting no change", "least_change_taken_as_resolved": "7%"}, "dielectric constant κ": {"bar": "missed, with an error in a change of 37% (45% among films), against a bar of 15% and 90% for predicting no change", "least_change_taken_as_resolved": "57%"}, "mean bond length": {"bar": "missed, with an error in a change of 2.7% among films, against a bar of 2% and 22% for predicting no change", "least_change_taken_as_resolved": "4%"}, "mean coordination number": {"bar": "missed, with an error in a change of 13% (15% among films), against a bar of 10% and 69% for predicting no change", "least_change_taken_as_resolved": "17%"}}}, "atoms_in_the_cell": {"Ga": 19, "In": 13, "O": 63, "W": 5}, "density_g_per_cm3": 5.963, "youngs_modulus_gpa": 93.825, "mean_coordination": 4.892, "mean_bond_length_angstrom": 1.968, "formation_energy_ev_per_atom": -1.98, "static_dielectric_constant": 12.572, "refractive_index": 1.968, "tauc_gap_ev": 3.591, "bulk_modulus_gpa": 87.174, "shear_modulus_gpa": 35.523, "electronic_dielectric_constant": 3.715, "hse06_gap_between_levels_at_gamma_ev": 3.565, "failures": [], "structure_from_the_learned_potential": {"cubic_cell_side_angstrom": 11.018, "positions_angstrom": {"Ga": [[1.913, 3.618, 8.156], [3.199, 0.285, 5.954], [8.375, 8.852, 9.403], [10.115, 2.913, 10.14], [1.304, 5.514, 5.665], [4.689, 1.522, 0.843], [9.669, 1.764, 3.654], [10.585, 7.202, 10.489], [9.761, 6.878, 7.513], [5.913, 9.843, 6.902], [1.04, 2.416, 5.061], [4.537, 2.113, 8.231], [10.816, 10.63, 10.741], [6.056, 3.86, 5.378], [7.436, 3.059, 8.019], [1.383, 4.871, 10.916], [0.739, 10.318, 4.165], [6.249, 0.272, 9.817], [0.822, 9.677, 7.302]], "In": [[5.139, 8.17, 9.985], [2.171, 7.183, 8.353], [3.846, 6.835, 4.22], [8.323, 0.47, 1.101], [9.121, 4.507, 5.361], [10.41, 1.395, 7.476], [3.584, 3.115, 3.681], [9.755, 8.42, 2.427], [6.444, 0.707, 4.505], [8.944, 9.508, 5.755], [4.735, 5.068, 7.88], [7.697, 5.536, 10.324], [2.639, 10.849, 9.417]], "O": [[1.602, 10.732, 0.252], [0.359, 7.873, 7.428], [6.71, 4.605, 8.693], [3.193, 8.815, 10.961], [7.376, 10.763, 6.147], [9.92, 10.215, 1.402], [10.487, 10.725, 6.39], [6.324, 1.652, 8.524], [2.478, 9.237, 8.15], [2.256, 5.267, 7.326], [8.098, 5.637, 1.512], [4.891, 3.265, 6.746], [4.322, 0.927, 10.132], [5.594, 9.391, 0.646], [9.207, 2.665, 8.501], [4.869, 10.701, 5.641], [8.753, 8.547, 7.606], [0.831, 3.557, 9.69], [8.093, 6.146, 6.668], [1.835, 10.109, 5.643], [9.48, 6.353, 9.274], [7.139, 7.559, 9.975], [5.591, 2.56, 4.124], [7.206, 5.142, 4.464], [1.772, 4.053, 4.557], [9.976, 1.303, 10.959], [9.235, 4.215, 10.968], [4.076, 3.028, 1.635], [2.733, 1.581, 4.747], [10.166, 8.936, 10.083], [1.086, 2.501, 6.97], [10.333, 9.176, 4.227], [4.167, 6.784, 8.847], [3.834, 8.536, 2.582], [0.492, 0.043, 8.81], [5.226, 6.771, 1.172], [7.622, 3.194, 6.195], [10.116, 2.631, 5.26], [3.181, 5.141, 0.2], [3.282, 0.895, 7.682], [8.111, 7.894, 4.622], [3.564, 3.513, 8.968], [2.068, 7.012, 5.014], [0.369, 1.071, 3.75], [3.745, 0.217, 1.856], [10.382, 6.859, 1.266], [5.182, 5.683, 5.792], [4.218, 5.082, 3.056], [0.432, 4.475, 1.362], [8.233, 0.71, 3.32], [5.555, 9.87, 8.703], [7.698, 8.311, 1.978], [9.292, 3.144, 2.484], [1.416, 9.51, 2.574], [1.201, 6.504, 10.087], [9.931, 5.475, 3.602], [7.909, 10.504, 10.085], [6.04, 8.041, 6.463], [5.968, 4.34, 0.292], [10.616, 5.502, 6.413], [6.466, 1.162, 0.536], [6.061, 10.134, 3.158], [5.757, 7.408, 3.782]], "W": [[5.986, 8.631, 2.252], [6.922, 6.81, 5.415], [9.667, 4.863, 1.92], [2.854, 9.714, 1.5], [4.642, 5.055, 1.196]]}}, "structure_relaxed_by_dft": {"cubic_cell_side_angstrom": 10.973, "positions_angstrom": {"Ga": [[1.909, 3.601, 8.129], [3.187, 0.288, 5.935], [8.336, 8.811, 9.36], [10.078, 2.887, 10.137], [1.293, 5.507, 5.631], [4.663, 1.536, 0.858], [9.637, 1.738, 3.638], [10.542, 7.153, 10.431], [9.71, 6.828, 7.469], [5.896, 9.817, 6.892], [1.037, 2.404, 5.036], [4.523, 2.109, 8.228], [10.768, 10.576, 10.726], [6.022, 3.852, 5.328], [7.407, 3.041, 7.971], [1.395, 4.834, 10.89], [0.749, 10.263, 4.134], [6.219, 0.272, 9.803], [0.812, 9.642, 7.27]], "In": [[5.099, 8.123, 9.963], [2.166, 7.157, 8.296], [3.822, 6.855, 4.196], [8.274, 0.425, 1.126], [9.084, 4.479, 5.307], [10.359, 1.4, 7.446], [3.557, 3.121, 3.663], [9.7, 8.336, 2.446], [6.421, 0.726, 4.51], [8.909, 9.476, 5.721], [4.708, 5.053, 7.823], [7.652, 5.51, 10.288], [2.623, 10.808, 9.38]], "O": [[1.603, 10.706, 0.264], [0.346, 7.834, 7.387], [6.671, 4.587, 8.647], [3.137, 8.737, 10.903], [7.365, 10.747, 6.153], [9.884, 10.138, 1.431], [10.451, 10.699, 6.342], [6.314, 1.623, 8.479], [2.474, 9.203, 8.114], [2.267, 5.239, 7.28], [8.059, 5.635, 1.523], [4.86, 3.239, 6.701], [4.299, 0.944, 10.095], [5.509, 9.408, 0.634], [9.167, 2.662, 8.493], [4.86, 10.662, 5.614], [8.701, 8.507, 7.559], [0.843, 3.505, 9.673], [8.056, 6.101, 6.624], [1.845, 10.044, 5.609], [9.421, 6.302, 9.23], [7.098, 7.526, 9.938], [5.564, 2.559, 4.059], [7.179, 5.12, 4.412], [1.751, 4.054, 4.512], [9.925, 1.289, 10.972], [9.215, 4.222, 10.948], [4.02, 3.054, 1.617], [2.73, 1.582, 4.721], [10.133, 8.893, 10.035], [1.092, 2.478, 6.944], [10.31, 9.106, 4.224], [4.16, 6.77, 8.776], [3.831, 8.5, 2.583], [0.47, 0.046, 8.791], [5.242, 6.776, 1.141], [7.59, 3.15, 6.136], [10.072, 2.598, 5.257], [3.192, 5.161, 0.19], [3.261, 0.899, 7.663], [8.096, 7.861, 4.567], [3.566, 3.525, 8.956], [2.065, 7.033, 5.043], [0.386, 1.061, 3.695], [3.711, 0.238, 1.871], [10.365, 6.808, 1.258], [5.156, 5.671, 5.742], [4.21, 5.092, 3.046], [0.447, 4.418, 1.387], [8.197, 0.683, 3.322], [5.522, 9.824, 8.69], [7.667, 8.31, 1.911], [9.228, 3.163, 2.532], [1.411, 9.416, 2.546], [1.198, 6.444, 10.014], [9.928, 5.51, 3.608], [7.884, 10.459, 10.065], [6.008, 8.02, 6.413], [5.973, 4.29, 0.317], [10.573, 5.442, 6.401], [6.443, 1.174, 0.561], [6.039, 10.101, 3.156], [5.756, 7.378, 3.741]], "W": [[5.951, 8.61, 2.225], [6.892, 6.788, 5.369], [9.638, 4.865, 1.925], [2.843, 9.675, 1.477], [4.648, 5.049, 1.197]]}}, "run_times": ["melt and quench on the learned potential PET-MAD-S 1.6 (with VASP's single points, to correct its pressure), 6 runs (96 to 100 atoms): 2,846 to 4,047 s each on 16 vCPUs (AMD EPYC, Intel Xeon).", "r²SCAN+rVV10 relaxation in VASP, 6 runs (96 to 100 atoms): 2,800 to 11,835 s each on 16 vCPUs (AMD EPYC, Intel Xeon).", "r²SCAN response to a field in VASP, 4 runs (96 to 100 atoms): 2,089 to 4,163 s each on 16 vCPUs (AMD EPYC, Intel Xeon).", "r²SCAN+rVV10 force constants in VASP, 4 runs (96 to 100 atoms): 1,088 to 1,925 s each on 16 vCPUs (AMD EPYC, Intel Xeon).", "r²SCAN+rVV10 elastic constants in VASP, 6 runs (96 to 100 atoms): 2,641 to 4,323 s each on 16 vCPUs (AMD EPYC, Intel Xeon).", "HSE06 levels in VASP, 4 runs (96 to 100 atoms): 291 to 392 s each on 16 vCPUs (AMD EPYC, Intel Xeon).", "r²SCAN optical spectrum in VASP, 4 runs (96 to 100 atoms): 1,449 to 3,203 s each on 16 vCPUs (AMD EPYC, Intel Xeon)."]}